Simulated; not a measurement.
{"formula": "SmMnO3", "space_group": "Pnma", "property": "effective masses", "method": {"name": "r²SCAN+U without spin–orbit coupling or phonons, as the bare bands' conductivity masses, averaged over each edge's carriers at 300 K", "program": "Our DFT code and BoltzTraP2 26.3.1", "known_error": "We have no test on magnets, whose masses depend strongly on the functional and the U."}, "notes": ["A carrier's mass is the harmonic mean over directions.", "The distance to the next band is the least at one k-point, among the states within 0.1 eV of the edge.", "A density-of-states mass is that of one band with both spins which would hold as many carriers.", "Real 4f levels, which are left out, can lie within the gap, and then take the place of a band edge.", "The moments are held in their order, which a real crystal may have lost at 300 K. Another order, even of nearly the same energy, can halve or double a heavy mass.", "These masses can depend strongly on the U, and with the same U two codes differed by a quarter in one of our tests. Real carriers in such a crystal may hop as small polarons, which are left out.", "Coordinates of k are in the reciprocal axes of the conventional cell.", "The remaining notes are on the crystal's structure and ground state.", "Sm is calculated as trivalent, with its 4f electrons held in the core, so their moment and levels are left out. Its PAW file is pslibrary's, regenerated with an added f projector that was set by agreement with VASP.", "Sm's empty 4f level may really lie below the conduction band, and narrow the gap.", "In our tests on oxides, the gap in r²SCAN with a U missed measured ones by 0.5 eV on average, and was about as often too wide as too narrow.", "r²SCAN+U can choose the wrong magnetic order, or give one to a crystal that really has none."], "caution": "Some of these results are doubtful; see the notes after them.", "structure": {"cell": {"a": 5.867, "b": 7.503, "c": 5.365}, "sites": [["Sm", "4c", 0.0781, 0.25, 0.4833], ["Mn", "4a", 0, 0, 0], ["O", "4c", 0.4709, 0.25, 0.6004], ["O", "8d", 0.1785, 0.5492, 0.7087]], "relaxed_in": "r²SCAN+U (U = 1.7 eV on Mn)", "starting_structure": "a measured one from the Crystallography Open Database"}, "values": {"electron_mass_mₑ": 1.3, "electron_masses_by_direction_mₑ": {"along b": 0.55, "along a": 3.6, "along c": 5.6}, "electron_density_of_states_mass_mₑ": 1.9, "effective_density_of_conduction_states_at_300_K_per_cm3": 6.6e+19, "conduction_bottom_at": "Γ", "distance_to_the_next_conduction_band_of_its_spin_eV": 0.81, "distance_to_the_conduction_bottom_of_the_other_spin_eV": 1.97, "hole_mass_mₑ": 2.6, "hole_masses_by_direction_mₑ": {"along b": 2.0, "along a": 2.5, "along c": 3.7}, "hole_density_of_states_mass_mₑ": 2.8, "effective_density_of_valence_states_at_300_K_per_cm3": 1.1e+20, "valence_top_at": "near k = (0, 0, 0.17)", "distance_to_the_next_valence_band_of_its_spin_eV": 0.55, "distance_to_the_valence_top_of_the_other_spin_eV": 1.72}, "ground_state": {"method": "r²SCAN+U", "program": "our DFT code", "energy_above_hull_meV_per_atom": 0, "magnetic_order_without_4f_moments": "ferromagnetic"}, "notes_on_the_results": {"notes": ["The conduction band comes within 0.02 eV of its bottom at a point near k = (0, 0, 0.17) too.", "The gap of these bands, 0.38 eV, is well under HSE06's, 1.73, but HSE06 can overstate the gaps of such compounds, so either may be the nearer.", "The real crystal may be a metal, without these band edges.", "The remaining notes are on the crystal's structure and ground state.", "The gap depends on the magnetic order: on the k-points of the final runs in r²SCAN+U, an order with opposed spins at +4.5 meV per Mn has a gap about 1.0 eV wider than the given order's."]}, "run_times": {"this_property": ["Our DFT code, r²SCAN+U single point with band energies, 7 runs (20 atoms, 192 k-points, spin-polarised): from 16 s (bands at 16 k-points) to 56 s (bands at 320 k-points) on 16 vCPUs (AMD EPYC), summing to 3.9 min.", "BoltzTraP2, band interpolation and Boltzmann transport (20 atoms, 6 bands, 564 irreducible k-points): 27 s on 4 vCPUs (AMD EPYC).", "Together these used 64 vCPU-minutes."]}}